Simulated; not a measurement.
{"series": "Hf0.5Zr0.5O2 with 1 X on cation sites and 1 anion vacancy, in a cell of 32 formula units, as a (111) film at -1% strain", "what_changes": "the element X", "about": "These values are gathered from the members' own records, and the series may have further members that aren't given here. A pair of members is compared in the methods that have both. The methods disagree on it if two put it in opposite orders, each by more than any stated margin, and it's otherwise too close to tell if one is within that margin. Signs are counted likewise. A percentage is null where the mean size is within the margin. Agreement between methods doesn't show that they're right.", "quantities": [{"quantity": "the monoclinic (P2₁/c) phase's energy over that of the polar phase in the film's named orientation, in meV per formula unit"}, {"quantity": "the tetragonal (P4₂/nmc) phase's energy over that of the polar phase in the film's named orientation, in meV per formula unit"}, {"quantity": "the best-oriented polar phase's energy over that of the polar phase in the film's named orientation, in meV per formula unit"}, {"quantity": "the polar phase's gap, in eV", "methods_and_checks": ["DFT, from structures that the learned potential PET-MAD proposed. Each semilocal functional has its own relaxations, and any other method is a single point on those of r²SCAN+rVV10. A film is a bulk cell, strained from its own composition's stress-free polar phase. The gap counts a defect's level. The nearest checks against measurements follow. The HSE06 gap, against a film of Hf0.5Zr0.5O2: 6% too high on 1 value (mark 10%). This met our marks."], "agreement": {"margin": 0.03, "all methods": {"on_each_pair's_order": {"agree": 5, "disagree": 0, "too_close_to_tell": 1}}, "r²SCAN against r²SCAN+rVV10": {"on_each_pair's_order": {"agree": 6, "disagree": 0}, "mean_difference": 0.0475, "mean_absolute_difference_as_percent_of_the_mean_size": 1.2}, "PBEsol against r²SCAN+rVV10": {"on_each_pair's_order": {"agree": 5, "disagree": 0, "too_close_to_tell": 1}, "mean_difference": -0.46, "mean_absolute_difference_as_percent_of_the_mean_size": 11.2}, "LDA against r²SCAN+rVV10": {"on_each_pair's_order": {"agree": 5, "disagree": 0, "too_close_to_tell": 1}, "mean_difference": -0.48, "mean_absolute_difference_as_percent_of_the_mean_size": 11.6}, "HSE06 against r²SCAN+rVV10": {"on_each_pair's_order": {"agree": 6, "disagree": 0}, "mean_difference": 1.12, "mean_absolute_difference_as_percent_of_the_mean_size": 27.3}}}, {"quantity": "the barrier to uniform reversal by the tetragonal structure, in meV per formula unit"}, {"quantity": "the barrier to uniform reversal across the cation planes, in meV per formula unit"}, {"quantity": "the barrier on the lowest free path found, in meV per formula unit"}, {"quantity": "the polarisation that reverses by the tetragonal structure, in μC/cm²", "methods_and_checks": ["DFT, from structures that the learned potential PET-MAD proposed. Each semilocal functional has its own relaxations, and any other method is a single point on those of r²SCAN+rVV10. A film is a bulk cell, strained from its own composition's stress-free polar phase. The nearest checks against measurements follow, for r²SCAN+rVV10. The polarisation by the tetragonal route, against spontaneous ones inferred from Y-doped HfO2 films: 12% off on 3 values (mark 20%). This met our marks. That polarisation, against √3 times the remanent one of (111) HfO2 films with Ce, Y or Zr: 2.1 times as large on 5 values (mark 20%); the changes are 46% off; 2 of 2 go the right way. This missed our marks. A remanent value counts only the part of a film that is polar and switches."], "agreement": {"margin": 0.3, "all methods": {"on_each_pair's_order": {"agree": 2, "disagree": 0, "too_close_to_tell": 1}}, "r²SCAN against r²SCAN+rVV10": {"on_each_pair's_order": {"agree": 2, "disagree": 0, "too_close_to_tell": 1}, "mean_difference": -1.67, "mean_absolute_difference_as_percent_of_the_mean_size": 3.3}, "PBEsol against r²SCAN+rVV10": {"on_each_pair's_order": {"agree": 2, "disagree": 0, "too_close_to_tell": 1}, "mean_difference": 0.533, "mean_absolute_difference_as_percent_of_the_mean_size": 1.0}, "LDA against r²SCAN+rVV10": {"on_each_pair's_order": {"agree": 2, "disagree": 0, "too_close_to_tell": 1}, "mean_difference": 2.3, "mean_absolute_difference_as_percent_of_the_mean_size": 4.5}}}, {"quantity": "the polarisation that reverses across the cation planes, in μC/cm²", "methods_and_checks": ["DFT, from structures that the learned potential PET-MAD proposed. Each semilocal functional has its own relaxations, and any other method is a single point on those of r²SCAN+rVV10. A film is a bulk cell, strained from its own composition's stress-free polar phase. The nearest checks against measurements follow, for r²SCAN+rVV10. The polarisation by the tetragonal route, against spontaneous ones inferred from Y-doped HfO2 films: 12% off on 3 values (mark 20%). This met our marks. That polarisation, against √3 times the remanent one of (111) HfO2 films with Ce, Y or Zr: 2.1 times as large on 5 values (mark 20%); the changes are 46% off; 2 of 2 go the right way. This missed our marks. A remanent value counts only the part of a film that is polar and switches."], "agreement": {"margin": 0.3, "all methods": {"on_each_pair's_order": {"agree": 5, "disagree": 0, "too_close_to_tell": 1}}, "r²SCAN against r²SCAN+rVV10": {"on_each_pair's_order": {"agree": 6, "disagree": 0}, "mean_difference": 1.27, "mean_absolute_difference_as_percent_of_the_mean_size": 2.0}, "PBEsol against r²SCAN+rVV10": {"on_each_pair's_order": {"agree": 5, "disagree": 0, "too_close_to_tell": 1}, "mean_difference": -0.025, "mean_absolute_difference_as_percent_of_the_mean_size": 0.2}, "LDA against r²SCAN+rVV10": {"on_each_pair's_order": {"agree": 5, "disagree": 0, "too_close_to_tell": 1}, "mean_difference": -0.1, "mean_absolute_difference_as_percent_of_the_mean_size": 0.2}}}]}